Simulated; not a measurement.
{"series": "on α-cristobalite SiO₂(101) with 4.9 single silanols per nm²: first HfL₄ binds at O–H and loses L as HL; and in this step Me₂NNH₂ replaces the grafted group's L with NHNMe₂, releasing HL", "what_changes": "the ligand L", "about": "These values are gathered from the members' own records, and the series may have further members that aren't given here. A pair of members is compared in the methods that have both. The methods disagree on it if two put it in opposite orders, each by more than any stated margin, and it's otherwise too close to tell if one is within that margin. Signs are counted likewise. A percentage is null where the mean size is within the margin. Agreement between methods doesn't show that they're right.", "quantities": [{"quantity": "the barrier from the lowest earlier minimum on the surface to the saddle, in eV"}, {"quantity": "the largest rise on the whole way from the reactants to the products, any desorption included, in eV"}, {"quantity": "the saddle's energy from the gas, in eV"}, {"quantity": "the adsorption energy, in eV", "methods_and_checks": ["Plane-wave PAW DFT on slabs in the DFT code, with no zero-point terms. A learned potential proposed the structures, r²SCAN+rVV10 converged them, and any other method is a single point on those. This sort of step missed our check against measurements. Against 4 measured apparent activation energies, of silanes with silica's OH and of water with Al–CH₃, with zero-point terms added, r²SCAN+rVV10 was off by 0.27 eV on average (31% of their mean size), and too low in 2. On the same structures the error was 0.26 eV (30%) in HSE06-D3(BJ), 0.28 eV (33%) in rev-vdW-DF2, 0.48 eV (56%) in RPBE. Of 5 differences over 0.3 eV between those cases, r²SCAN+rVV10 had the right sign in 3, and was off by 0.45 eV (55%) on average. One reference was measured in supercritical CO₂, and one is our slope through two measured rates. No barrier of a metal precursor, or on a nitride, was checked. As a rough test of energies, one molecule's ligand exchanges in r²SCAN+rVV10 released this share of a whole cycle's measured heat, which includes the film's condensation: 72% for Al₂O₃. RPBE has no dispersion term, so can put a state that dispersion binds, as it does a large adsorbed molecule, far too high. The methods' agreement is therefore also counted without it."], "members": [{"member": "Cl", "note": "Its own record lists a doubt.", "r²SCAN+rVV10": -1.22, "HSE06-D3(BJ)": -1.18, "rev-vdW-DF2": -1.06, "RPBE": -0.16, "ωB97M-V": -1.28}, {"member": "NEtMe", "note": "Its own record lists a doubt.", "r²SCAN+rVV10": -1.08, "HSE06-D3(BJ)": -1.07, "rev-vdW-DF2": -1.0, "RPBE": -0.02, "ωB97M-V": -1.01}], "agreement": {"margin": 0.03, "all methods but RPBE": {"on_each_member's_sign": {"agree": 2, "disagree": 0}, "on_each_pair's_order": {"agree": 1, "disagree": 0}}, "all methods": {"on_each_member's_sign": {"agree": 1, "disagree": 0, "too_close_to_tell": 1}, "on_each_pair's_order": {"agree": 1, "disagree": 0}}, "HSE06-D3(BJ) against r²SCAN+rVV10": {"on_each_member's_sign": {"agree": 2, "disagree": 0}, "on_each_pair's_order": {"agree": 1, "disagree": 0}, "mean_difference": 0.025, "mean_absolute_difference_as_percent_of_the_mean_size": 2.2, "mean_absolute_difference_in_changes_between_members_as_percent_of_their_mean_size": 21.4}, "rev-vdW-DF2 against r²SCAN+rVV10": {"on_each_member's_sign": {"agree": 2, "disagree": 0}, "on_each_pair's_order": {"agree": 1, "disagree": 0}, "mean_difference": 0.12, "mean_absolute_difference_as_percent_of_the_mean_size": 10.4, "mean_absolute_difference_in_changes_between_members_as_percent_of_their_mean_size": 57.1}, "ωB97M-V against r²SCAN+rVV10": {"on_each_member's_sign": {"agree": 2, "disagree": 0}, "on_each_pair's_order": {"agree": 1, "disagree": 0}, "mean_difference": 0.005, "mean_absolute_difference_as_percent_of_the_mean_size": 5.7, "mean_absolute_difference_in_changes_between_members_as_percent_of_their_mean_size": 92.9}, "RPBE against r²SCAN+rVV10": {"on_each_member's_sign": {"agree": 1, "disagree": 0, "too_close_to_tell": 1}, "on_each_pair's_order": {"agree": 1, "disagree": 0}, "mean_difference": 1.06, "mean_absolute_difference_as_percent_of_the_mean_size": 92.2, "mean_absolute_difference_in_changes_between_members_as_percent_of_their_mean_size": 0.0}}}, {"quantity": "the reaction energy, in eV", "methods_and_checks": ["Plane-wave PAW DFT on slabs in the DFT code, with no zero-point terms. A learned potential proposed the structures, r²SCAN+rVV10 converged them, and any other method is a single point on those. This sort of step missed our check against measurements. Against 4 measured apparent activation energies, of silanes with silica's OH and of water with Al–CH₃, with zero-point terms added, r²SCAN+rVV10 was off by 0.27 eV on average (31% of their mean size), and too low in 2. On the same structures the error was 0.26 eV (30%) in HSE06-D3(BJ), 0.28 eV (33%) in rev-vdW-DF2, 0.48 eV (56%) in RPBE. Of 5 differences over 0.3 eV between those cases, r²SCAN+rVV10 had the right sign in 3, and was off by 0.45 eV (55%) on average. One reference was measured in supercritical CO₂, and one is our slope through two measured rates. No barrier of a metal precursor, or on a nitride, was checked. As a rough test of energies, one molecule's ligand exchanges in r²SCAN+rVV10 released this share of a whole cycle's measured heat, which includes the film's condensation: 72% for Al₂O₃. RPBE has no dispersion term, so can put a state that dispersion binds, as it does a large adsorbed molecule, far too high. The methods' agreement is therefore also counted without it."], "members": [{"member": "Cl", "note": "Its own record lists a doubt.", "r²SCAN+rVV10": 0.2, "HSE06-D3(BJ)": 0.22, "rev-vdW-DF2": 0.22, "RPBE": 0.67, "ωB97M-V": 0.16}, {"member": "NEtMe", "note": "Its own record lists a doubt.", "r²SCAN+rVV10": -0.42, "HSE06-D3(BJ)": -0.39, "rev-vdW-DF2": -0.39, "RPBE": -0.4, "ωB97M-V": -0.42}], "agreement": {"margin": 0.03, "all methods but RPBE": {"on_each_member's_sign": {"agree": 2, "disagree": 0}, "on_each_pair's_order": {"agree": 1, "disagree": 0}}, "all methods": {"on_each_member's_sign": {"agree": 2, "disagree": 0}, "on_each_pair's_order": {"agree": 1, "disagree": 0}}, "HSE06-D3(BJ) against r²SCAN+rVV10": {"on_each_member's_sign": {"agree": 2, "disagree": 0}, "on_each_pair's_order": {"agree": 1, "disagree": 0}, "mean_difference": 0.025, "mean_absolute_difference_as_percent_of_the_mean_size": 8.1, "mean_absolute_difference_in_changes_between_members_as_percent_of_their_mean_size": 1.6}, "rev-vdW-DF2 against r²SCAN+rVV10": {"on_each_member's_sign": {"agree": 2, "disagree": 0}, "on_each_pair's_order": {"agree": 1, "disagree": 0}, "mean_difference": 0.025, "mean_absolute_difference_as_percent_of_the_mean_size": 8.1, "mean_absolute_difference_in_changes_between_members_as_percent_of_their_mean_size": 1.6}, "ωB97M-V against r²SCAN+rVV10": {"on_each_member's_sign": {"agree": 2, "disagree": 0}, "on_each_pair's_order": {"agree": 1, "disagree": 0}, "mean_difference": -0.02, "mean_absolute_difference_as_percent_of_the_mean_size": 6.5, "mean_absolute_difference_in_changes_between_members_as_percent_of_their_mean_size": 6.5}, "RPBE against r²SCAN+rVV10": {"on_each_member's_sign": {"agree": 2, "disagree": 0}, "on_each_pair's_order": {"agree": 1, "disagree": 0}, "mean_difference": 0.245, "mean_absolute_difference_as_percent_of_the_mean_size": 79.0, "mean_absolute_difference_in_changes_between_members_as_percent_of_their_mean_size": 72.6}}}]}